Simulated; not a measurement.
{"formula": "MgSe2", "space_group": "C2/m", "property": "refractive index and optical absorption", "method": {"name": "r²SCAN+rVV10 by independent particles, moved to HSE06's gap, without excitons, local fields, phonons or spin–orbit coupling", "program": "dft"}, "notes": ["Coordinates of k are in the reciprocal axes of the conventional cell."], "caution": "Some of these results are doubtful; see the notes after them.", "structure": {"cell": {"a": 6.886, "b": 4.328, "c": 5.425, "beta": 115.58}, "sites": [["Mg", "2a", 0, 0, 0], ["Se", "4i", 0.4385, 0, 0.2584]], "relaxed_in": "r²SCAN+rVV10", "starting_structure": "a calculated one from the Alexandria database"}, "values": {"refractive_index_at_589_nm": null, "onset_of_direct_absorption_at_1_per_μm_eV": null}, "ground_state": {"method": "r²SCAN+rVV10", "program": "dft", "energy_above_hull_meV_per_atom": 130, "magnetic_order": "none"}, "notes_on_the_results": {"notes": ["The unshifted direct gap is under 0.15 eV. The dipoles grow as one over that gap, and a shift doesn't shrink them, so the absorption near the edge can be far too high. So none of the figures in these notes is given as a value.", "Optical spectrum by independent particles, in the DFT code with r²SCAN+rVV10, without excitons, local fields, phonons or spin–orbit coupling. Every transition is moved up by 0.47 eV, which makes the least direct gap 0.57 eV, as in HSE06. That is also its band gap.", "The transition across r²SCAN+rVV10's least direct gap, at the zone-boundary point k = (0, 0, 0.5), is allowed: its Kane energy 2|p|²/m is 1.34 eV, as a mean over polarisations.", "Averaged over polarisations, absorption reaches 1 per μm (10⁴ cm⁻¹) at 0.57 eV, which is at the band gap of 0.57 eV, and 10 per μm at 1.49 eV. At 589 nm (2.10 eV) it is 10 per μm.", "Some polarisation reaches 1 per μm at 0.57 eV, and at 1.04 eV all of them do, a spread of 0.47 eV. The first polarisation lies at 26° from a and the last at 52° from a, 78° apart.", "Up to 8 eV, the mean ε₂, smoothed by 0.1 eV, has peaks of 3.5 at 0.7 eV, 4.2 at 1.6 eV, 7.6 at 4.5 eV and 11 at 7.6 eV.", "With the ions held, the mean permittivity is 9.36 in the static limit, for a long-wave index of 3.06 and a birefringence of 1.619. At 589 nm the mean refractive index is 2.62 (1.73 along a, 2.16 along b and 3.61 perpendicular to the ab plane), with a birefringence of 1.879. That photon's energy lies above the direct gap, so the index there is the real part of a complex one, and can change fast with the wavelength. The mean index rises by 0.1608 from 656 to 486 nm, for an Abbe number of 10.1, which doesn't count, since the crystal absorbs at or near those wavelengths.", "Sunlight (AM1.5G) offers 63.7 mA/cm² above the band gap of 0.57 eV, of which a film 500 nm thick on a mirror, with no reflection at its front, absorbs 63.3. With only the radiative loss of a perfect absorber with that gap, the film's efficiency would be 17.8%.", "The shift exceeds the gap that it corrects, so the strength of the absorption near the edge is uncertain. Local fields, which are strong in a molecule or a molecular ion, would lower the index most along its bonds, and can halve the birefringence.", "The remaining notes are on the crystal's structure and ground state.", "The crystal lies 130 meV per atom above another structure of this formula, one from the Materials Project in space group Pa-3.", "In r²SCAN+rVV10, a gap as narrow as this crystal's is often half the real one, or less."], "on_the_method": {"known_error": "Our tests don't cover a spectrum that fails its checks."}}, "run_times": {"this_property": ["HSE06 single point with band energies, 2 runs (3 atoms, 240 k-points): 17 s (bands at 4 k-points) and 18 s (bands at 5 k-points) on 16 vCPUs (Intel Xeon).", "r²SCAN+rVV10 single point with independent-particle optics (3 atoms, 432 k-points, 216-point k-mesh for the optics, 36 bands, k·p interpolation between the k-points): 36 s on 4 vCPUs (Intel Xeon).", "r²SCAN+rVV10 single point with independent-particle optics (3 atoms, 432 k-points, 1 k-point for the optics, 5 empty bands): 16 s on 4 vCPUs (Intel Xeon).", "Together these used 13 vCPU-minutes."]}}